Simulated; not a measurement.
{"material": "P6₃/mmc C(0001) on Pm-3m FeRh(111)", "family": "joints between two conductors", "design": {"substrate": "FeRh", "film": "C P6_3/mmc", "fit": 1}, "method": "One abrupt interface between two stoichiometric slabs in vacuum, at 0 K, with the film strained to the substrate. Indices are on the axes of each space group's standard setting. Each crystal was relaxed beforehand in r²SCAN+rVV10 in VASP. The learned potential PET-MAD ranked its faces and endings, and with D3 chose the arrangement, and but for magnetic metals and some other magnets set the film's thinning and inner displacements and each slab's far face, which DFT holds as they are. r²SCAN+rVV10 in our DFT code (PAW, 480 eV, dipole correction) relaxed up to 6 Å on each side of the interface, and the same atoms of each slab alone, for up to three pairs of endings. The values are those of the pair with the highest work of separation less the cost of its two cuts, which is the potential's less what the bare slabs gain in DFT.", "check_against_measurements": {"summary": "The works were compared with published values for 30 pairs. The 6 pairs of solid elements, whose values rest on estimated surface energies, were 0.27 J/m² off (root mean square), but the 24 of a metal on a carbide, nitride or boride, mostly measured as liquid drops and then raised by 28% (the median by which the solid metals' calculated surface energies exceed their liquids' measured surface tensions), were 1.3 J/m² too high on average, and their differences hardly beat predicting none (1.15 against 1.26 J/m²). The work functions of 41 faces, nearly all of elements, were 0.31 eV off, and 0.11 eV too low on average. Works between other compounds, and the distance, are unchecked. About a fifth of the library was added after this comparison: most of its magnets, ordered alloys and semimetals, every crystal of over 24 atoms, and those with Pr, Nd or a noble gas.", "properties": {"work of separation": {"bar": "missed, with an error in a change of 1.18 J/m², against a bar of 0.45 and 1.44 for predicting no change", "least_change_taken_as_resolved": "1.45 J/m²"}, "contact potential": {"bar": "missed, with an error in a change of 0.41 eV, against a bar of 0.30 and 0.82 for predicting no change", "least_change_taken_as_resolved": "0.45 eV"}}}, "warnings": ["r²SCAN often makes a magnetic metal's moments too large, as it may FeRh's.", "Nothing tests how far the two crystals would react in time, or whether this interface could be grown. Other faces, endings or oxygen contents can give very different values."], "caution": "Some of these results are doubtful; see the notes after them.", "substrate": {"formula": "FeRh", "space_group": "Pm-3m", "lattice_lengths_A": [2.984, 2.984, 2.984], "face": "(111)", "cells_in_the_ending": 1, "outer_planes_before_relaxing": "Fe, Rh at 0.9 Å, Fe at 1.7 Å, Rh at 2.6 Å", "on_the_relaxed_bare_face": "each element's outermost atom lies at a depth of 0.0 Å for Fe and 0.8 Å for Rh", "bare_work_function_eV": 4.05}, "film": {"formula": "C", "space_group": "P6_3/mmc", "lattice_lengths_A": [2.456, 2.456, 6.64], "face": "(0001)", "cells_in_the_ending": 1, "outer_planes_before_relaxing": "C₂, C₂ at 3.3 Å", "note": "The lattice lengths are the unstrained crystal's, and the bare levels the strained film's.", "bare_work_function_eV": 4.22}, "fit": "3 cells of C(0001) on 1 of FeRh(111), with [01-10] along [10-1], in 15.4 Å² and 38 atoms; the film is strained by −0.8% and −0.8% in the plane and +0.3% along its normal", "values": {"work_of_separation_J_per_m2": 0.58, "shortest_distance_across_A": 2.56, "contact_potential_eV": 0.17}, "standard_errors": {"contact_potential_eV": 0.11}, "definitions": {"work_of_separation_J_per_m2": "The energy to part the interface into two relaxed slabs, with the film still strained.", "shortest_distance_across_A": "The shortest distance between an atom of the substrate and one of the film.", "contact_potential_eV": "The film's work function less the substrate's, on the bare faces that join.", "standard_errors": "Rough allowances for tied endings, a field in a slab, charge in r²SCAN's bands or a semimetal's gap on the k-mesh. They aren't statistical, and leave out the method's own error."}, "search": ["the learned potential PET-MAD, with D3's dispersion, relaxed 32 placings of 2 pairs of endings, and has a work of separation of 1.34 J/m² for this one", "FeRh ends, before relaxing and in one cell of its face, in Fe, Rh at 0.9 Å, Fe at 1.7 Å, Rh at 2.6 Å", "C ends, before relaxing and in one cell of its face, in C₂, C₂ at 3.3 Å", "the potential has no spin, and was given V in place of Fe", "in the search, magnetic FeRh kept its bulk's structure throughout"], "other_endings": ["in the same DFT with FeRh ending in Rh, Fe at 0.9 Å, Rh at 1.7 Å, Fe at 2.6 Å, which ranks 0.02 J/m² behind: contact potential −0.47 eV and work of separation 0.62 J/m², with a bare work function of 4.69 eV for FeRh and C–Rh nearest across (its joined cell's furthest atom, of C, moved 0.20 Å; less sure, for a rearranged bare slab)"], "bonding": "shortest distance across 2.56 Å (C–Fe, the film's atom first); contacts within 1.17 times their covalent radii and 0.7 Å of both atoms' shortest: none", "magnetism": ["bulk FeRh is ferromagnetic, with 3.4 µB on Fe and 1.1 µB on Rh and 4.4 µB for each formula unit, which came lowest from 4 collinear starts in VASP's r²SCAN before it was relaxed, by 55 meV for each magnetic atom; longer and non-collinear orders weren't tried, and the real crystal's may differ", "in our DFT code's spheres, which differ from VASP's, its magnetic atoms nearest the interface have 3.4 µB on Fe, against 3.4 µB on Fe at the bare face; inside the slab they have 3.4 µB on Fe", "with spins started as in the bulk, the joined cell has 30.8 µB, and its parts 31.1"], "moments_of_the_structures_atoms_bohr_magnetons": [1.21, 3.46, 1.09, 3.45, 1.13, 3.45, 1.1, 3.44, 1.1, 3.42, 1.02, 3.34, 0.99, 3.37, -0.0, 0.0, 0.0, -0.0, 0.0, 0.0, 0.0, 0.0, -0.0, 0.0, 0.0, -0.0, -0.0, 0.0, -0.01, 0.0, -0.0, 0.0, 0.0, -0.0, 0.0, 0.0, 0.0, 0.0], "structure": {"cell_A": [[4.221, 0.0, 0.0], [-2.11, 3.655, 0.0], [0.0, 0.0, 38.4]], "symbols": "Rh Fe Rh Fe Rh Fe Rh Fe Rh Fe Rh Fe Rh Fe C C C C C C C C C C C C C C C C C C C C C C C C", "substrate_atoms": 14, "positions_from_the_learned_potential_A": [[2.11, 1.22, 7.47], [-2.11, 3.66, 8.33], [-0.0, 2.44, 9.19], [2.11, 1.22, 10.06], [-2.11, 3.66, 10.92], [0.0, 2.44, 11.78], [2.11, 1.22, 12.64], [-2.11, 3.66, 13.5], [0.0, 2.44, 14.36], [2.11, 1.22, 15.22], [-2.11, 3.66, 16.09], [0.0, 2.44, 16.95], [2.11, 1.22, 17.81], [0.0, 0.0, 18.67], [0.03, 2.44, 30.93], [-0.67, 1.22, 30.93], [0.06, 2.44, 27.42], [-1.35, 2.45, 27.41], [0.04, 2.44, 23.95], [-0.67, 1.22, 23.95], [2.79, 2.44, 20.61], [1.39, 2.44, 20.61], [-2.08, 3.65, 30.93], [1.44, 2.44, 30.93], [0.06, 0.01, 27.42], [2.87, 0.01, 27.41], [0.04, 0.0, 23.95], [1.44, 2.44, 23.95], [0.69, 3.65, 20.61], [-0.73, 3.65, 20.61], [2.14, 1.22, 30.93], [-0.67, 3.66, 30.93], [2.17, 1.23, 27.42], [0.76, 1.23, 27.41], [2.15, 1.22, 23.95], [1.44, 0.0, 23.95], [0.68, 1.21, 20.61], [3.5, 1.21, 20.61]], "relaxed_positions_A": [[2.11, 1.22, 7.47], [-2.11, 3.66, 8.33], [0.0, 2.44, 9.19], [2.11, 1.22, 10.06], [-2.11, 3.66, 10.92], [0.0, 2.44, 11.78], [2.11, 1.22, 12.64], [-2.11, 3.65, 13.49], [0.0, 2.43, 14.36], [2.11, 1.22, 15.22], [-2.1, 3.65, 16.04], [-0.0, 2.43, 17.13], [2.12, 1.21, 17.67], [0.0, -0.0, 18.51], [-0.08, 2.28, 31.33], [-0.78, 1.06, 31.33], [-0.05, 2.29, 27.82], [-1.45, 2.29, 27.82], [0.0, 2.43, 24.47], [-0.7, 1.21, 24.47], [4.17, 2.36, 21.13], [2.77, 2.35, 21.11], [-2.19, 3.5, 31.33], [1.33, 2.28, 31.33], [-0.05, -0.15, 27.82], [2.77, -0.15, 27.82], [0.01, -0.01, 24.47], [1.41, 2.43, 24.47], [2.06, 3.58, 21.07], [0.65, 3.58, 21.12], [2.03, 1.06, 31.33], [-0.78, 3.5, 31.33], [2.06, 1.07, 27.82], [0.66, 1.07, 27.82], [2.12, 1.21, 24.47], [1.41, -0.01, 24.47], [2.06, 1.14, 21.13], [4.88, 1.14, 21.11]], "largest_force_eV_per_A": 0.074}, "notes_on_the_results": {"warnings": ["Real FeRh is ferromagnetic only above about 370 K, and an antiferromagnet below that (Barton et al., Sci. Rep. 7, 44397).", "C has few states at its Fermi level, which its faces, strain or doping can therefore move, and it's calculated without spin–orbit coupling. On this k-mesh its slab shows a gap of 0.22 eV, within which that level is unsure, and the standard errors allow half of it.", "Alone, the slab of C has rearranged, moving an atom of C by 1.3 Å. Its bare levels are that slab's, and the work is measured against it."]}, "run_times": ["structure search with the learned potential PET-MAD and D3 (38 atoms): 140 s on 16 vCPUs (AMD EPYC).", "r²SCAN+rVV10 relaxation of a slab in our DFT code, 7 runs (14 to 38 atoms): 36 to 425 s each on 16 vCPUs (AMD EPYC).", "r²SCAN+rVV10 single point of a slab in our DFT code, 2 runs (38 atoms): 174 to 179 s each on 60 vCPUs (AMD EPYC, Intel Xeon).", "r²SCAN+rVV10 single point of a slab in our DFT code, 3 runs (14 to 24 atoms): 38 to 124 s each on 16 vCPUs (AMD EPYC)."]}